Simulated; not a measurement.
{"formula": "V2O5", "space_group": "C2/c", "property": "electronic permittivity and Born charges", "method": {"name": "HSE06 perturbation theory, with the ions held, on the structure from r²SCAN", "program": "dft", "known_error": "In our tests of HSE06 on 19 crystals without moments, the electronic permittivity was typically 2% from the measured one, and at worst 35% too low."}, "notes": ["The indices and the reflectance, at normal incidence, hold well below the gap and above the vibrations, and the polarisability is by Clausius and Mossotti's relation. A single permittivity is a mean over directions, and the single index and the reflectance follow from the mean electronic permittivity. The principal indices are listed lowest first, and the birefringence is their spread.", "Tensors have x along a and y in the plane of a and b, and a Born tensor is that of the atom at its site's listed position, with a row for each direction of the field. An element's sites are numbered in the structure's order.", "The structure's stability wasn't tested in HSE06.", "The remaining notes are on the crystal's structure and ground state.", "A real form can lie above another if it is made at high pressure or temperature. DFT can also misrank two forms, as r²SCAN puts rutile above anatase, and hcp Co above bcc.", "The gap in r²SCAN is typically 20 to 30% too narrow, by our tests."], "caution": "The crystal's structure or ground state is in some doubt; see the notes after the results.", "structure": {"cell": {"a": 11.847, "b": 4.647, "c": 5.344, "beta": 103.82}, "sites": [["V", "8f", 0.1413, 0.239, 0.2401], ["O", "4e", 0, 0.1146, 0.25], ["O", "8f", 0.1094, 0.4378, 0.9822], ["O", "8f", 0.2039, 0.0679, 0.6327]], "relaxed_in": "r²SCAN", "starting_structure": "a calculated one from the Materials Project"}, "values": {"electronic_permittivity": 6.84, "refractive_index": 2.62, "principal_refractive_indices": [2.261, 2.583, 2.957], "birefringence": 0.695, "reflectance_below_the_gap": 0.2, "electronic_polarisability_Å3_per_formula_unit": 11.3, "electronic_permittivity_tensor": [[8.48, 0, -0.94], [0, 6.67, 0], [-0.94, 0, 5.38]], "born_charges_e": [{"site": "V", "mean": 6.75, "tensor": [[8.59, 0.46, -1.02], [-0.5, 6.76, -0.4], [-1.17, 0.18, 4.91]]}, {"site": "O1", "mean": -3.29, "tensor": [[-8.1, 0, 0.32], [0, -0.88, 0], [0.87, 0, -0.9]]}, {"site": "O2", "mean": -2.07, "tensor": [[-1.03, -0.69, 0.64], [-0.25, -2.47, 1.87], [0.29, 1.78, -2.69]]}, {"site": "O3", "mean": -3.04, "tensor": [[-3.51, -2.5, 0.22], [-1.96, -3.85, 1.21], [0.44, 0.77, -1.77]]}]}, "measured": ["Measured on V2O5 (Pmmn): electronic permittivity 4.", "Measured on V2O5 (Pmmn): refractive index 2.42."], "ground_state": {"method": "r²SCAN", "program": "dft", "energy_above_hull_meV_per_atom": 49, "magnetic_order": "none"}, "notes_on_the_results": {"notes": ["The remaining notes are on the crystal's structure and ground state.", "The crystal lies 49 meV per atom above another structure of this formula, one from our own calculations in space group P4/n."]}, "run_times": {"this_property": ["HSE06 single point (14 atoms, 36 k-points): 10 s on 16 vCPUs (AMD EPYC).", "HSE06 DFPT permittivity and Born charges with their ground state (14 atoms, 36 k-points): 4.2 min on 16 vCPUs (AMD EPYC).", "Together these used 70 vCPU-minutes."]}}